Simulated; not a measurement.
{"formula": "BeCN2", "space_group": "I-42d", "property": "point defect", "of": {"defect": "O on N's site"}, "method": {"name": "r²SCAN supercell at one k-point, searched from several starting structures in PBEsol, corrected for its size, and set against HSE06's band edges", "program": "VASP 6.6.1, with our DFT code for the band edges and the permittivity, and pydefect 0.10.1 for the correction", "known_error": "Twenty donors' levels were 0.15 eV from measured ones on average, but the seven deeper than 0.1 eV were 0.4 off and the worst 1.4; formation energies were 0.5 eV off for Schottky and Frenkel pairs, nearly all in halides, and a like calculation of neutral oxygen vacancies was 0.8 eV off."}, "notes": ["Charges from +1 to −3 were calculated, in a supercell of 128 atoms whose images lie 10.9 Å apart. There, at one mean-value k-point, away from Γ, VASP relaxed 14 defect structures with PBEsol, and then, with r²SCAN, the best at each charge that the defect held. A relaxation stops, often at its first step in the second functional, once it is predicted to gain under 4 meV more in the first or 8 meV in the second, and that gain is counted. One that runs out of steps may have up to 50 meV left. The size correction (after Kumagai and Oba) uses a static permittivity of 5.3 to 9.0 by axis.", "The remaining notes are on the crystal's structure and ground state.", "The gap in r²SCAN is typically 20 to 30% too narrow, by our tests."], "caution": "Some of these results are doubtful; see the notes after them.", "values": {"host_band_gap_eV": 5.8, "stable_charges": [1, -1], "further_charges_may_be_stable": true, "transition_levels": [{"charges": "+1/-1", "above_valence_band_eV": 3.01, "below_conduction_band_eV": 2.79}], "formation_energy_with_fermi_level_at_valence_band_top_eV": {"+1": 0.25, "0": 3.47, "-1": 6.27}, "formation_energy_with_fermi_level_in_mid_gap_eV": 3.15, "growth_for_these_energies": {"chemical_potentials_from_elements_at_0_K_eV": {"O": -3.98, "N": -0.08}, "in_equilibrium_with": ["elemental C", "solid Be₃N₂ from the Materials Project", "solid BeO from the Materials Project"]}, "capture_of_a_carrier": {"charge_before": 0, "captures": "electron", "zero_phonon_line_eV": 3.0, "relaxation_energy_eV": 2.53, "mean_phonon_energy_meV": 77, "huang_rhys_factor": 32.7, "classical_barrier_to_nonradiative_capture_eV": 0.02, "emission_peak_if_radiative_eV": null, "emission_width_at_300_K_eV": null}}, "structure": {"cell": {"a": 7.723, "c": 5.052}, "sites": [["Be", "8d", 0.0525, 0.25, 0.125], ["C", "8d", 0.5625, 0.25, 0.125], ["N", "16e", 0.0708, 0.6977, 0.3977]], "relaxed_in": "r²SCAN", "starting_structure": "a guess, made by putting other elements into another crystal's structure, and relaxing or resizing it with learned potentials"}, "ground_state": {"method": "r²SCAN", "program": "our DFT code", "energy_above_hull_meV_per_atom": 61, "magnetic_order": "none"}, "notes_on_the_results": {"notes": ["Aligned by the mean electrostatic potential, HSE06's valence-band top lies 0.56 eV below r²SCAN's, and its conduction-band bottom 0.34 eV above r²SCAN's, whose gap is 4.90 eV with the supercell's settings. Unless it is said below, a deep level stays put while those edges move, so its depth changes by that edge's shift.", "The level (+1/−1) takes more than one electron at once (negative U), and there the charge 0 lies 0.21 eV higher.", "At a charge of +1, it has 1 C at 1.20 Å, where N had 1 C at 1.22 Å, and lies 0.4 Å off the site, and one Be atom has moved 0.9 Å away from the defect's site. At a charge of −1, it has 1 C at 1.38 Å and 2 Be at 1.64 to 1.72 Å, where N had 1 C at 1.22 Å and 2 Be at 1.72 to 1.78 Å, and 2 C atoms have moved 0.7 to 0.8 Å off their sites. At a charge of −3, it has 1 C at 1.54 Å and 2 Be at 1.58 Å, where N had 1 C at 1.22 Å and 2 Be at 1.72 to 1.78 Å, and 2 C atoms have moved 0.8 to 1.0 Å off their sites.", "By these energies the crystal can't form from N₂ at 1000 K and 1 bar (−1.03 eV for N), so the growth that needs the least of that gas is taken, whether or not it is the best.", "At a charge of 0 the defect can capture an electron from the conduction-band bottom, which frees 3.00 eV. The atoms then move, by 5.6 amu^½ Å in mass-weighted distance, and give 2.53 eV to phonons, so the emission peaks at 0.47 eV. Of that relaxation, 0.27 eV is the correction for the cell's size, mostly for the ions' polarisation beyond it. The motion and its forces are only those within the cell. By the forces that set off that motion, the phonons' mean energy is 77 meV, and so the Huang–Rhys factor is 33. That makes the band 1.04 eV wide at half its height in the cold, and 1.09 eV at 300 K. The two states' parabolas cross 0.02 eV up, which is the classical barrier to capture without light. Any error in HSE06's gap passes into these energies. This capture is at the level (0/−1), 2.81 eV above the valence-band top and 3.00 eV below the conduction-band bottom. That isn't among the levels above, since the state at a charge of 0 misses being stable by 0.21 eV where it comes nearest. In that state, with one unpaired electron and 57% of the atoms' spin on one C, it has 1 C at 1.33 Å and 2 Be at 1.71 to 1.77 Å, where N had 1 C at 1.22 Å and 2 Be at 1.72 to 1.78 Å. Stiff modes rule the phonons' mean energy, so the Huang–Rhys factor is a lower bound. By these energies so much of what the capture frees goes to phonons that it would hardly give light, so its peak and width are only for information. The electron is taken from its band's edge, though by this method it first traps itself in this crystal, by 1.07 eV, which would lower the zero-phonon line by as much. In our tests in GaN, this method's emission peaks were 0.15 to 0.9 eV too low.", "At a charge of −3, but for the move of the conduction-band bottom to HSE06's, electrons are bound hardly more deeply than in the perfect crystal, if at all, and may lie on the host. So that charge isn't counted. Whether a charge more negative than −1 is stable isn't known, since that turns on an energy that this method can't give.", "These numbers aren't settled, and are only for information. With the Fermi level at the valence-band top, the formation energy came out at 11.44 eV at a charge of −2 and 16.44 eV at −3. Counted from the valence-band top, the runs put the level (−1/−3) at 5.08 eV.", "Only the nearest neighbours are listed, so longer bonds may be left out. HSE06 often makes so wide a gap too narrow, by a few tenths of an eV or, in the widest, by over 2 eV, so levels may lie further from one edge or both than is given, and one just inside the true gap may be missed. The edges' error also passes into the formation energies of charged states, and of those with a shallow or localised carrier.", "The remaining notes are on the crystal's structure and ground state.", "The crystal lies 61 meV per atom above another structure of this formula, one from our own calculations in space group Cmc2_1."]}, "run_times": {"this_property": ["Our DFT code, r²SCAN single point (16 atoms, 81 k-points): 6 s on 4 vCPUs (AMD EPYC).", "Our DFT code, HSE06 single point with band energies (16 atoms, 45 k-points, bands at 3 k-points): 34 s on 16 vCPUs (AMD EPYC).", "Our DFT code, r²SCAN single point with band energies (16 atoms, 6×6×6 k-mesh, bands at 4 k-points): 9 s on 4 vCPUs (AMD EPYC).", "Our DFT code, r²SCAN DFPT Γ-point phonons, permittivity and Born charges with their ground state (16 atoms, 81 k-points, further k-points of its own for the field's response): 21 s on 16 vCPUs (AMD EPYC).", "pydefect, finite-size charge corrections, 19 runs: 2 to 4 s each on 4 vCPUs, summing to 49 s.", "Its runs, timed or not, include those on the perfect crystal, and any on an element, but not those behind its hull of competing phases."]}}